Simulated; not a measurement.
{"formula": "C11H8Cl2N2OS", "space_group": "P-1", "property": "orbital make-up of the electronic states", "method": {"name": "r²SCAN+rVV10, with Löwdin's projections of the states", "program": "our DFT code", "known_error": "In our tests on 61 crystals, our DFT code and VASP agreed within 0.05 eV on a centre and 1 point on a share nine times in ten, but another choice of orbitals often changes a share by 10 to 60% of itself, and typically moves a centre by 0.1 eV, or by 0.3 for an early metal's d and 0.7 for a metal's p."}, "notes": ["Our DFT code projects the states on free atoms' orbitals, made orthogonal by Löwdin's method, and our own script averages over energy, so counts and shares are approximate.", "A shell's centre is the mean energy of the middle 80% of its filled states, over all its element's atoms, and its marks are the means around their 10% and 90% points. Its count includes its share of the bonds, so a formally empty shell has one too.", "Energies are from the valence-band top, and states are counted down to −12 eV. A shell may have gaps between its marks, so its centre is a mean and needn't be a level. Weight in a distant band can pull a mark far out, and the centre too.", "The shares of the highest filled and the lowest empty state are means over any states that are degenerate with them. Those within 0.3 eV can differ, since a flatter band nearby can outweigh that state.", "The rest of the states lies in shells that aren't named, such as most elements' outer s, or in no orbital, as between the atoms.", "The remaining notes are on the crystal's structure and ground state.", "In a crystal of molecules, the gap in r²SCAN+rVV10 was typically 35 to 45% narrower than by G₀W₀ in our tests."], "caution": "Some of these results are doubtful; see the notes after them.", "structure": {"cell": {"a": 6.977, "b": 8.399, "c": 10.275, "alpha": 95.83, "beta": 106.83, "gamma": 96.28}, "sites": [["C", "2i", 0.0024, 0.4068, 0.2191], ["C", "2i", 0.1285, 0.4784, 0.3624], ["C", "2i", 0.137, 0.3769, 0.1293], ["C", "2i", 0.1784, 0.6454, 0.4037], ["C", "2i", 0.209, 0.3814, 0.4619], ["C", "2i", 0.2291, 0.1735, 0.9856], ["C", "2i", 0.2995, 0.7129, 0.5346], ["C", "2i", 0.3256, 0.0093, 0.8437], ["C", "2i", 0.3292, 0.4449, 0.594], ["C", "2i", 0.3746, 0.6114, 0.6295], ["C", "2i", 0.4643, 0.1409, 0.8557], ["H", "2i", 0.0055, 0.1337, 0.0774], ["H", "2i", 0.0907, 0.7052, 0.7793], ["H", "2i", 0.0975, 0.5091, 0.827], ["H", "2i", 0.3137, 0.8949, 0.7813], ["H", "2i", 0.3339, 0.8432, 0.5597], ["H", "2i", 0.3882, 0.3649, 0.6672], ["H", "2i", 0.4159, 0.8445, 0.191], ["H", "2i", 0.47, 0.6613, 0.7321], ["O", "2i", 0.2599, 0.4848, 0.1154], ["N", "2i", 0.1157, 0.2219, 0.0675], ["N", "2i", 0.1919, 0.0268, 0.9173], ["S", "2i", 0.4281, 0.2979, 0.963], ["Cl", "2i", 0.0836, 0.7776, 0.2903], ["Cl", "2i", 0.1614, 0.1722, 0.4196]], "relaxed_in": "r²SCAN+rVV10", "starting_structure": "a measured one from the Crystallography Open Database"}, "values": {"filled_shells": {"C 2p": {"electrons_per_atom": 2.6, "centre_eV": -5.03, "lower_mark_eV": -9.2, "upper_mark_eV": -0.9}, "H 1s": {"electrons_per_atom": 0.7, "centre_eV": -6.09, "lower_mark_eV": -9.7, "upper_mark_eV": -3.5}, "O 2p": {"electrons_per_atom": 4.6, "centre_eV": -3.38, "lower_mark_eV": -6.9, "upper_mark_eV": -0.8}, "N 2p": {"electrons_per_atom": 3.6, "centre_eV": -5.04, "lower_mark_eV": -10.2, "upper_mark_eV": -1.1}, "S 3p": {"electrons_per_atom": 3.7, "centre_eV": -3.4, "lower_mark_eV": -7.7, "upper_mark_eV": -1.2}, "Cl 3p": {"electrons_per_atom": 5.1, "centre_eV": -3.23, "lower_mark_eV": -6.5, "upper_mark_eV": -1.4}}, "shares_within_0.3_eV_of_the_valence_band_top_percent": {"C 2p": 60, "N 2p": 21, "S 3p": 8, "O 2p": 7, "Cl 3p": 1, "the rest": 2}, "shares_within_0.3_eV_of_the_conduction_band_bottom_percent": {"C 2p": 61, "O 2p": 11, "S 3p": 10, "N 2p": 8, "H 1s": 3, "Cl 3p": 1, "the rest": 6}, "shares_of_the_highest_filled_state_percent": {"C 2p": 58, "N 2p": 23, "S 3p": 8, "O 2p": 7, "Cl 3p": 1, "the rest": 1}, "shares_of_the_lowest_empty_state_percent": {"C 2p": 61, "S 3p": 11, "O 2p": 9, "N 2p": 7, "H 1s": 3, "Cl 3p": 1, "the rest": 6}}, "ground_state": {"method": "r²SCAN+rVV10", "program": "our DFT code", "energy_above_hull_meV_per_atom": 301, "magnetic_order": "none"}, "notes_on_the_results": {"notes": ["What a shell has below the lowest energy that is counted, as in the 2s bands of N, O and F, is left out, so its count can be short. That limit may run through a band here, so the marks and centres of N 2p may depend on it."]}, "run_times": {"this_property": ["Our DFT code, r²SCAN+rVV10 single point with density of states (50 atoms, 36 k-points, 378-point k-mesh for the density of states): 3.1 min on 16 vCPUs (Intel Xeon)."]}}